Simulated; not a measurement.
{"formula": "NaIO3", "space_group": "Pnma", "property": "Bader charges", "method": {"name": "r²SCAN, with Bader's analysis of the density", "program": "our DFT code", "known_error": "In our tests on over 100 crystals, our DFT code's and VASP's mean charges of an element differed by 0.01 e in the median, and by about 0.3 e at most, in perchlorates, where our DFT code's match a calculation with all the electrons."}, "notes": ["A Bader charge is not an oxidation state: in a salt it's usually smaller, and in an alloy it also counts how the atoms share the space.", "Our own script averages the atoms' charges, and gives any maximum of the density on a bond between two like atoms of a non-metal or metalloid to those atoms.", "The values leave out spin–orbit coupling.", "The remaining notes are on the crystal's structure and ground state.", "The gap in r²SCAN is typically 20 to 30% too narrow, by our tests."], "structure": {"cell": {"a": 6.4, "b": 8.066, "c": 5.726}, "sites": [["Na", "4a", 0, 0, 0], ["I", "4c", 0.0108, 0.25, 0.4887], ["O", "4c", 0.0938, 0.25, 0.7904], ["O", "8d", 0.1654, 0.0823, 0.3643]], "relaxed_in": "r²SCAN", "starting_structure": "a measured one from the Crystallography Open Database"}, "values": {"mean_charges_e": {"Na": 0.89, "I": 2.64, "O": -1.18}, "mean_basin_volumes_Å3": {"Na": 8.2, "I": 17.1, "O": 16.2}}, "ground_state": {"method": "r²SCAN", "program": "our DFT code", "energy_above_hull_meV_per_atom": 0, "magnetic_order": "none"}, "run_times": {"this_property": ["Our DFT code, r²SCAN single point with Bader charges (20 atoms, 144 k-points): 28 s on 4 vCPUs (AMD EPYC)."]}}